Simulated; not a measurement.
{"step": "RuCl2(CO)3* + AlH2* → RuCl(CO)3* + AlH2Cl*", "face": "RuAl(110)", "about": "Part of a network of reactions for the thermal atomic layer deposition of RuAl on itself. The slab was cut from the crystal at rev-vdW-DF2's lattice (a = 2.993 Å), and is 6.3 Å thick, with its lowest 50% of atoms held and Al and Ru outermost. In rev-vdW-DF2 its surface energy is 42% above that of the lowest face that was tried, (100), at chemical potentials midway between those of the film's equilibria with its two neighbouring solids. In rev-vdW-DF2's tests of this slab with Cl, CO and an adatom, a finer k-mesh than the energies' moved an energy of adsorption by up to 0.007 eV (0.4%), a wider cell (where the site was the same) by 0.01 eV (0.6%), and more held layers by 0.05 eV (2.7%), where the percentages are of those energies' mean size. The clean slab has no moment in rev-vdW-DF2, but r²SCAN+rVV10 has a magnetic state that is 1 meV an atom lower, which isn't used.", "method": "Plane-wave PAW DFT in our DFT code. rev-vdW-DF2 made the structures and vibrations, from starts that learned potentials proposed, and r²SCAN+rVV10, optB88-vdW and RPBE are single points on those structures. optB88-vdW is close kin to rev-vdW-DF2, so their agreement shows little, and RPBE has no dispersion, so it binds large fragments too weakly. A star marks what is adsorbed. Each fragment is alone in its cell on a clean face, where a film that grows is crowded and rough. Energies are electronic, with no zero-point energy unless they say so. The slab is Al56Ru56, with its lowest 56 atoms held, in a cell of 1.77 nm² by 25 Å, with a dipole correction. Its k-mesh is 2×2 shifted for structures and 3×3 shifted for energies, which are extrapolated from a Gaussian smearing of 0.2 eV. Each energy had a search for lower electronic states. rev-vdW-DF2's also tested for a magnet, and the other methods have spin only where it found one. Wavenumbers are with the slab held still, so by the reduced mass the stretch of a bond to one of its atoms is too low, by up to about half where that atom is much the lighter. Reactants and products are each at their lowest found, and apart, from runs that aren't among those timed here. For a metal complex that any cycle doses, a whole silane, H2, O2, O3 and N2O, that is only among the forms in which it lands from the gas. Atoms count as bonded within 1.22 times the sum of their covalent radii plus 0.1 Å, and hollows of different stacking aren't told apart.", "search": "The learned potential PET-MAD began 36 scans and 80 guesses with the bonds half made, and refined the lowest, which it also tried at 24 other places. Another learned potential climbed from 32 copies of the lowest tops. DFT tried 3 of the lowest paths, and a lower one may exist. Moves between sites and conformers are taken to be faster than the step. One calculator jumped between all these structures, which is the likely cause of any warning on its trajectory's energy.", "known_errors": ["Against 15 barriers of small molecules on Ru, Rh, Ir and NiAl, derived from measurements (three are those of functionals that match molecular beams, one of them RPBE), the mean absolute error was 0.41 eV (46% of the mean size) in rev-vdW-DF2, 0.50 (55%) in r²SCAN+rVV10, 0.35 (39%) in optB88-vdW and 0.16 (18%) in RPBE. On average rev-vdW-DF2 put the 7 from the gas 0.56 eV (77%) too low, the 5 splittings on the surface 0.29 eV (31%) too low and the 3 recombinations 0.28 eV (22%) too high. In rev-vdW-DF2, 29 differences between them of over 0.2 eV (0.87 on average) were 58% off, and 86% had the right sign. So rev-vdW-DF2 missed our pass mark (0.2 eV and 25%, with differences under 50% off and 85% right in sign). RPBE met it. Trends between faces are barely tested. No measured case had a halogen, a precursor or a large ligand, or was on Mo or a silicide.", "In all 26 whole reactions that were checked against tabulated enthalpies (of metal halides, carbonyls and RuO₄), all four methods put the way from the gaseous precursor to the film too far uphill, by a mean 1.6 to 1.9 eV a molecule (47% to 57% of the mean size). Their spread doesn't show this error, and how it's shared among the steps is unknown.", "A random 162 steps were searched again on PET-MAD alone, about three times as hard and from another seed. In rev-vdW-DF2 its top was over 0.1 eV lower (about 14% of a typical barrier) in 24, and that much higher in 11. Only 10 of the lower ones were converged saddles that lead to the products, and those were at most 0.5 eV lower.", "As a test of the program alone, VASP made r²SCAN+rVV10 single points on the same structures for 1099 steps of smaller fragments without spin. Its barriers differed from our DFT code's by a mean 0.004 eV (0.6% of their mean size), and by at most 0.03."], "outcome": "The top is a saddle that was converged on DFT's forces, with a negative curvature along its mode. DFT relaxations from its two sides gave the structures before and after it. Those could stop at 0.05 eV/Å, so either may be a shelf and no true minimum.", "top_above_the_reactants_eV": {"rev-vdW-DF2": 0.8, "r²SCAN+rVV10": 0.95, "optB88-vdW": 0.76, "RPBE": 0.75, "range": "0.20 eV, 25% of their mean size (0.19 eV without RPBE)"}, "reaction_energy_eV": {"rev-vdW-DF2": -1.55, "r²SCAN+rVV10": -1.75, "optB88-vdW": -1.46, "RPBE": -1.57, "range": "0.29 eV, 18% of their mean size (0.29 eV without RPBE)", "signs": "agree"}, "rates": {"about": "By transition-state theory, at kT/h over the highest in free energy of the top and the two sides, with no tunnelling, diffusion or count of equivalent paths. Where two fragments meet, a constant is per site, and is to be multiplied by both coverages. The adsorbate's atoms vibrate harmonically on a rigid slab, with imaginary modes and those under 50 cm⁻¹ raised to that, which understates the entropy of what is loosely bound.", "°C": [200, 300, 400], "forward": {"rev-vdW-DF2_zero_point_change_to_the_top_eV": -0.02, "rev-vdW-DF2_prefactor_over_the_top_at_300_°C_per_s": "2.1e+13", "log10_rate_constant_per_s": {"rev-vdW-DF2": [5.0, 6.5, 7.5], "r²SCAN+rVV10": [3.4, 5.1, 6.4], "optB88-vdW": [5.4, 6.8, 7.8], "RPBE": [5.6, 6.9, 7.9], "range": [2.2, 1.8, 1.5], "range_without_RPBE": [2.0, 1.7, 1.4]}}, "backward": {"rev-vdW-DF2_zero_point_change_to_the_top_eV": 0.0, "rev-vdW-DF2_prefactor_over_the_top_at_300_°C_per_s": "5.3e+13", "log10_rate_constant_per_s": {"rev-vdW-DF2": [-11.3, -6.9, -3.8], "r²SCAN+rVV10": [-15.1, -10.0, -6.4], "optB88-vdW": [-10.0, -5.8, -2.9], "RPBE": [-11.0, -6.7, -3.6], "range": [5.1, 4.2, 3.5], "range_without_RPBE": [5.1, 4.2, 3.5]}}}, "in_rev-vdW-DF2": {"apart": {"RuCl2(CO)3*": "Ru to 2 Al and 2 Ru; C to 1 Al and 2 Ru (×2); O to 1 Ru (×2); Cl to 2 Ru (×2)", "AlH2*": "Al to 2 Al and 2 Ru; H to 1 Ru", "AlH2Cl*": "Al to 2 Al and 2 Ru; H to 1 Ru (×2)", "RuCl(CO)3*": "Ru to 2 Al and 2 Ru; C to 1 Al and 2 Ru (×3); O to 1 Ru (×2); Cl to 2 Ru"}, "along_the_path": {"before": {"eV_against_the_top_on_the_structures_mesh": -0.72, "parting_Ru1–Cl9_Å": 2.74, "forming_Cl9–Al10_Å": 5.2, "bonded": "Ru to 2 Al and 2 Ru; C to 1 Al and 2 Ru (×2); O to 1 Ru (×2); Cl to 2 Ru (×2); Al to 2 Al and 2 Ru; H to 1 Ru"}, "top": {"eV_against_the_top_on_the_structures_mesh": 0.0, "parting_Ru1–Cl9_Å": 3.08, "forming_Cl9–Al10_Å": 3.22, "bonded": "Ru to 2 Al and 2 Ru; C to 1 Al and 2 Ru (×2); O to 1 Ru (×2); Cl to 2 Ru (×2); Al to 2 Al and 1 Ru; H to 1 Ru"}, "after": {"eV_against_the_top_on_the_structures_mesh": -0.45, "parting_Ru1–Cl9_Å": 4.47, "forming_Cl9–Al10_Å": 2.33, "bonded": "Ru to 2 Al and 2 Ru; C to 1 Al and 2 Ru (×2); O to 1 Ru (×2); Cl to 2 Ru; Cl to 1 Ru; Al to 2 Al and 1 Ru; H to 1 Ru"}}, "at_the_top": {"bonds_to_the_slab_Å": {"Ru1–Al(s)": [2.61, 2.81], "Ru1–Ru(s)": [2.82, 2.85], "C2–Ru(s)": [2.09, 2.27], "C2–Al(s)": [2.36], "O3–Ru(s)": [2.23], "C4–Ru(s)": [2.09, 2.32], "C4–Al(s)": [2.37], "O5–Ru(s)": [2.2], "Cl8–Ru(s)": [2.48, 2.54], "Cl9–Ru(s)": [2.45, 2.56], "Al10–Ru(s)": [2.32], "Al10–Al(s)": [2.83, 3.0], "H12–Ru(s)": [1.68]}, "own_bonds_Å": {"Ru1–C2": 1.99, "C2–O3": 1.25, "Ru1–C4": 1.99, "C4–O5": 1.25, "Ru1–C6": 1.91, "C6–O7": 1.15, "Ru1–Cl8": 2.69, "Al10–H11": 1.58}, "bader_charge_e": -1.55, "bader_charges_e": {"Ru1": 0.31, "C2": 0.35, "O3": -1.06, "C4": 0.35, "O5": -1.07, "C6": 0.94, "O7": -1.09, "Cl8": -0.48, "Cl9": -0.54, "Al10": 1.75}, "work_function_eV": {"clean": 4.91, "with_it": 5.14}, "d_band_centre_of_the_bonded_atoms_when_clean_eV": -0.83, "largest_move_of_a_slab_atom_Å": 0.24, "wavenumbers_cm-1": "59i 49 52 54 76 101 108 115 128 138 161 170 171 198 204 284 295 302 322 347 363 381 394 412 418 440 449 463 498 511 587 1438 1450 1727 1904 1991", "structure_Å": "Ru1 0.00 0.00 2.08; C2 0.10 1.94 1.62; O3 0.56 2.93 2.21; C4 1.85 -0.59 1.66; O5 2.97 -0.47 2.19; C6 0.47 0.30 3.91; O7 0.82 0.52 4.98; Cl8 -2.63 0.54 2.16; Cl9 -0.14 -3.07 2.12; Al10 0.30 -6.26 2.18; H11 -0.01 -6.11 3.73; H12 1.62 -7.68 1.56; Al(s) 1.12 0.75 -0.15; Al(s) -1.39 -1.04 -0.13; Ru(s) -1.38 1.57 0.20; Ru(s) 1.06 -1.87 0.21; Ru(s) 1.02 3.31 0.06; Ru(s) 3.49 -0.20 0.06; Ru(s) -3.79 -0.10 0.07; Ru(s) -1.36 -3.59 0.06; Al(s) -1.42 -6.20 -0.06; Al(s) 1.14 -4.49 -0.09; Ru(s) 1.06 -7.01 0.12"}}, "notes": ["Whatever has over nine atoms other than H is in a wider cell than the rest. Each energy is taken against its own cell's clean slab."], "run_times": ["a search for a fragment's poses with the learned potential PET-MAD (121 atoms): 1,411 s on 16 vCPUs (AMD EPYC).", "a search for a step's saddles with the learned potential PET-MAD (124 atoms): 3,896 s on 16 vCPUs (AMD EPYC).", "rev-vdW-DF2 search for a saddle and its ends in our DFT code, with the learned potential PET-MAD choosing the steps, 2 runs (124 atoms): 837 to 2,516 s each on 16 vCPUs (AMD EPYC, Intel Xeon).", "rev-vdW-DF2 relaxation of a slab in our DFT code (112 atoms): 59 s on 16 vCPUs (Intel Xeon).", "rev-vdW-DF2 single point on a slab in our DFT code, with a search for lower electronic states, 3 runs (112 to 124 atoms): 43 to 1,091 s each on 16 vCPUs (AMD EPYC, Intel Xeon).", "r²SCAN+rVV10 single point on a slab in our DFT code, with a search for lower electronic states, 2 runs (112 to 124 atoms): 177 to 323 s each on 16 vCPUs (AMD EPYC).", "optB88-vdW single point on a slab in our DFT code, with a search for lower electronic states, 2 runs (112 to 124 atoms): 128 to 302 s each on 16 vCPUs (AMD EPYC, Intel Xeon).", "RPBE single point on a slab in our DFT code, with a search for lower electronic states, 2 runs (112 to 124 atoms): 62 to 69 s each on 16 vCPUs (AMD EPYC).", "searches for saddles and their ends with a learned potential, and not DFT (124 atoms): 36 s on one shared H100.", "rev-vdW-DF2 force constants of an adsorbate by finite differences in our DFT code, 2 runs (124 atoms): 1,015 to 1,363 s each on 16 vCPUs (AMD EPYC, Intel Xeon)."]}